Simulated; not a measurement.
{"formula": "Ba4AgO", "space_group": "Cmcm", "property": "electric field gradients and quadrupole couplings", "method": {"name": "r²SCAN", "program": "dft", "known_error": "These runs use the DFT code's usual PAW data, as the ground state did."}, "notes": ["The gradients are for atoms at rest. Vzz is the tensor's principal value of largest size. A coupling is the size of eQVzz/h, for the isotope's tabulated quadrupole moment Q (Stone, IAEA, INDC(NDS)-0833, 2021). A site's number counts its element's sites in the structure's order.", "The gradients are those of the magnetic state, whose order, uneven filling of the orbitals or slight distortion can give a site a gradient or an asymmetry that the structure's symmetry forbids. Where it makes a site's atoms differ, the largest is given. An NQR line leaves out the hyperfine field of that order, which would split it.", "The remaining notes are on the crystal's structure and ground state.", "r²SCAN can give a metal moments that are too large, or that the real one lacks, and can choose the wrong order."], "caution": "Some of these results are doubtful; see the notes after them.", "values": {"sites": {"Ba1": {"Vzz_1e21_V_per_m2": -18.8, "asymmetry": 0.05, "isotope": "137Ba", "quadrupole_coupling_size_MHz": 107, "highest_NQR_line_MHz": 53.6}, "Ba2": {"Vzz_1e21_V_per_m2": -12.0, "asymmetry": 0.22, "isotope": "137Ba", "quadrupole_coupling_size_MHz": 68.6, "highest_NQR_line_MHz": 34.6}, "Ag": {"Vzz_1e21_V_per_m2": 6.58, "asymmetry": 0.77}, "O": {"Vzz_1e21_V_per_m2": 0.38, "asymmetry": 0.0, "Vzz_axis": "along a", "isotope": "17O", "quadrupole_coupling_size_MHz": 0.233, "highest_NQR_line_MHz": 0.07}}}, "structure": {"cell": {"a": 10.648, "b": 9.407, "c": 10.772}, "sites": [["Ba", "8f", 0, 0.216, 0.0517], ["Ba", "8g", 0.1889, 0.5161, 0.25], ["Ag", "4c", 0, 0.8943, 0.25], ["O", "4c", 0, 0.3587, 0.25]], "relaxed_in": "r²SCAN", "starting_structure": "a calculated one from the Alexandria database"}, "ground_state": {"method": "r²SCAN", "program": "dft", "energy_above_hull_meV_per_atom": null, "magnetic_order": "ferromagnetic", "kind_of_order_is_decided_in_this_method": false}, "notes_on_the_results": {"notes": ["At Ba1, Ba2 and Ag, a coarser mesh of k-points may change the gradient by up to a quarter, or by 0.04 × 10²¹ V/m² where it is small.", "The remaining notes are on the crystal's structure and ground state.", "The magnetic order is undecided, since a rougher run with opposed spins, which are slight within the atomic spheres, ended near or below parallel spins and wasn't followed up.", "We don't give the energy above the hull, which is in doubt."]}, "run_times": {"this_property": ["r²SCAN single point with electric field gradients (12 atoms, 360 k-points, spin-polarised): 2.4 min on 16 vCPUs (Intel Xeon).", "r²SCAN single point with electric field gradients on a coarser k-mesh as a check (12 atoms, 192 k-points, spin-polarised): 7.0 min on 4 vCPUs (Intel Xeon).", "Together these used 67 vCPU-minutes."]}}